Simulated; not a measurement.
{"formula": "YH3", "space_group": "P-3c1", "property": "band gap under pressure", "method": {"name": "r²SCAN, from cells of slightly less and more volume with the shape and atoms relaxed, at 0 K", "program": "dft", "known_error": "In our tests of r²SCAN on nine mostly stiff crystals without moments, the gap's dE/d ln V was on average 1.0 eV from the measured one and its dE/dP 7 meV per GPa, though a soft crystal's error per GPa can be many times that."}, "caution": "The crystal's structure or ground state is in some doubt; see the notes after the results.", "values": {"gap_slope_with_pressure_meV_per_GPa": null, "gap_slope_with_log_volume_eV": null, "least_direct_gap_slope_with_log_volume_eV": null, "hydrostatic_bulk_modulus_GPa": 81.6}, "measured": ["Measured: bulk modulus 71.9 GPa (hexagonal (hcp metal sublattice), pressure derivative 5.0, equation of state fit).", "Measured: bulk modulus 77.5 GPa."], "structure": {"cell": {"a": 6.333, "c": 6.608}, "sites": [["Y", "6f", 0.3374, 0, 0.25], ["H", "2a", 0, 0, 0.25], ["H", "4d", "1/3", "2/3", 0.1887], ["H", "12g", 0.0315, 0.3526, 0.9091]], "relaxed_in": "r²SCAN", "starting_structure": "a measured one, of the deuterated compound, from the Crystallography Open Database"}, "ground_state": {"method": "r²SCAN", "program": "dft", "energy_above_hull_meV_per_atom": 0, "band_gap_eV": 0.07, "magnetic_order": "none"}, "notes_on_the_results": {"notes": ["With 1% less and more volume (steps of 0.01 in ln V), and the shape and atoms relaxed, the pressure changes by +0.83 and −0.80 GPa, which is a bulk modulus of 81.6 GPa. Each 1% of volume changes a by 0.30% and c by 0.40%.", "The r²SCAN gap falls under 0.05 eV, which counts as none, when squeezed, so no slope is given. From the squeezed cell to the stretched one, the conduction bands begin 0.045, 0.074 and 0.102 eV above the top of the valence bands.", "The remaining notes are on the crystal's structure and ground state.", "In r²SCAN, a gap as narrow as this crystal's is often half the real one, or less."]}, "run_times": {"this_property": ["r²SCAN relaxation in a fixed cell, 5 runs (24 atoms, 486 k-points): from 8 s (1 step) to 21 s (4 steps) on 16 vCPUs (AMD EPYC), summing to 69 s.", "r²SCAN single point with band energies, 3 runs (24 atoms): from 9 s to 12 s (both of those: 243 k-points, bands at 120 k-points) on 16 vCPUs (AMD EPYC), summing to 30 s.", "Together these used 26 vCPU-minutes."]}}